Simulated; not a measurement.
{"title": "Ligand's swap with surface hydrogen, on Ge(100)-(2×1), with one H on each dimer atom: AlMe₃ monomer swaps Me for the hydrogen of Ge–H", "sort": "ligand's swap with surface hydrogen", "process": "Steps of this sort occur in area-selective deposition. These molecules and this surface are one of many combinations that were calculated for comparison, and need not be a working process.", "equation": "Ge–H* + AlMe₃ → Ge–Me* + AlHMe₂", "notation": "A star marks what is bound to the surface. Me is methyl. AlMe₃ arrives as a monomer. Such compounds can form dimers or chains, and the energies leave out what it takes to part those.", "surface": "Ge(100)-(2×1), with one H on each dimer atom", "molecules": ["AlMe₃, trimethylaluminium (TMA)"], "series": [{"series": "on several surfaces: AlMe₃ monomer swaps Me for the hydrogen of X–H", "what_changes": "the surface", "here": "Ge(100)-(2×1), with one H on each dimer atom"}, {"series": "on Ge(100)-(2×1), with one H on each dimer atom: MMe₃ swaps Me for the hydrogen of Ge–H", "what_changes": "the central atom M", "here": "Al (monomer)"}, {"series": "on Ge(100)-(2×1), with one H on each dimer atom: AlL₃ swaps L for the hydrogen of Ge–H", "what_changes": "the ligand L", "here": "Me (monomer)"}, {"series": "on Ge(100)-(2×1), with one H on each dimer atom: a precursor of Al swaps Me for the hydrogen of Ge–H", "what_changes": "the rest of the precursor", "here": "AlMe₃ monomer"}], "method": {"slab": "The slab was cut from the bulk crystal, with 7 atomic layers and an H-capped back. The lowest 2 layers and their H are held. The cell has r²SCAN+rVV10's own lattice constants. For this record DFT relaxed all but the 32 held atoms of the slab's 80 (Ge₅₆H₂₄), in a periodic cell of 11.31 by 11.31 Å at 90° (1.28 nm²) that is 27.5 Å high.", "dft": "Plane-wave PAW DFT in our DFT code, with a cutoff of 510 eV (around which the plane waves fade out), a 2×2 mesh of k-points shifted from Γ by 0.5 and 0.5 of a step, Gaussian smearing of 0.01 eV and a dipole correction. Each gas is one molecule in a box, at the same cutoff. Structures were converged on r²SCAN+rVV10's own forces, to 0.03 eV/Å unless a doubt says otherwise, by our optimiser, in which a learned potential only chooses the next point. Each energy is then a single point with a search for lower electronic states, magnetic ones included. The values in HSE06-D3(BJ), rev-vdW-DF2, RPBE and ωB97M-V are such single points on r²SCAN+rVV10's structures, and not those methods' own minima or saddles. RPBE has no dispersion term, so can put a state that dispersion binds, as it does a large adsorbed molecule, far too high.", "search": "Paths were searched with the potential PET-MAD (PET-MAD-S 1.6, learned from r²SCAN without spin), with D3(BJ) added. From 2 choices of reacting atoms it relaxed 221 poses with the bonds half made, tried to climb from 32 of them to saddles, and drove the bonds from 52 other starts, and found 13 paths, repeats included. A second learned potential made 128 further searches for saddles and relaxed 200 poses of the adsorbed gas. 5 of the lowest paths were then tried in DFT. The record gives one that runs downhill from the gas if there is one, and otherwise the lowest, preferring those without side reactions. Each saddle has a negative curvature in DFT, and was followed down on both sides. A lower path, or another reaction altogether, may exist. Any barrier between the gas and the path's start wasn't searched for in DFT.", "zero_point_terms": "They are harmonic, from the vibrations of 19 atoms at and around the reacting bonds, with all the others held. Each is for r²SCAN+rVV10's own states, and needn't suit a method whose value is between others.", "warnings": "The optimiser's points go through the program's interface for dynamics, which can warn of a trajectory's energy whenever the search jumps to an unrelated structure. A real change of electronic state at a given structure shows against its single point, and is then listed as a doubt."}, "known_errors": ["This sort of step hasn't been checked against measurements. Where 17 of our saddles' energies from the gas were set against experiments, mostly for small molecules on silicon and metals, r²SCAN+rVV10 was off by 0.38 eV on average (70% of their mean size), and too low in 16. On the same structures the error was 0.30 eV (55%) in rev-vdW-DF2, 0.28 eV (51%) in RPBE.", "In 97 random steps of this kind, searched with one potential, a second search with twice the tries found a path more than 0.1 eV lower, or one with no barrier, in 16, where barriers averaged 0.9 eV. Three slower ones hadn't ended, and neither search can find a mechanism that wasn't among its routes.", "On our structures, mostly of non-metals, VASP's single points repeated 133 of r²SCAN+rVV10's barriers to 0.008 eV on average (1% of their mean size), and 159 reaction energies to 0.012 eV (1%). A finer k-mesh moved such values by under 0.01 eV on average (under 1%), and by 0.17 eV at most.", "Energies are electronic ones, extrapolated to no smearing, with no zero-point, thermal or entropy terms and no spin–orbit coupling. They hold for this slab and coverage, and the slab's size wasn't varied for this case."], "reacting_bonds": {"site_and_mechanism": "at a GeH bonded to three Ge", "bonds_to_form": ["Ge50–C86", "Al81–H74"], "bonds_to_break": ["Ge50–H74"], "bonds_free_to_break_or_stay": ["Al81–C86"]}, "outcome": "One saddle was found on the path.", "values": [{"quantity": "barrier", "definition": "The energy of the saddle less that of the adsorbed complex. The path itself starts 0.05 eV above the latter, and no barrier between those two was calculated.", "eV": {"r²SCAN+rVV10": 1.01, "HSE06-D3(BJ)": 1.04, "rev-vdW-DF2": 0.93, "RPBE": 1.03, "ωB97M-V": 1.25}, "agreement": "The slab's 4 methods with dispersion span 0.32 eV, or 32% of r²SCAN+rVV10's value.", "zero_point_term_to_add_eV": {"r²SCAN+rVV10": 0.02}}, {"quantity": "saddle's energy from the gas", "definition": "The energy of the saddle less that of the reactants apart. It's negative where the saddle lies below the gas's level.", "eV": {"r²SCAN+rVV10": 0.43, "HSE06-D3(BJ)": 0.33, "rev-vdW-DF2": 0.41, "RPBE": 1.32, "ωB97M-V": 0.63}, "agreement": "The slab's 4 methods with dispersion agree on the sign, and span 0.30 eV, or 70% of r²SCAN+rVV10's value. RPBE, without dispersion, has the same sign as r²SCAN+rVV10.", "zero_point_term_to_add_eV": {"r²SCAN+rVV10": 0.07}}, {"quantity": "reverse barrier", "definition": "The energy of the saddle less that of the path's end.", "eV": {"r²SCAN+rVV10": 0.87, "HSE06-D3(BJ)": 0.96, "rev-vdW-DF2": 0.8, "RPBE": 0.78, "ωB97M-V": 1.14}, "agreement": "The slab's 4 methods with dispersion span 0.34 eV, or 39% of r²SCAN+rVV10's value.", "zero_point_term_to_add_eV": {"r²SCAN+rVV10": -0.02}}, {"quantity": "largest rise", "definition": "Each method's own largest rise from one state to a later one, between the reactants and the products, among the states that it calculated. In r²SCAN+rVV10 it's from the adsorbed complex to the saddle.", "eV": {"r²SCAN+rVV10": 1.01, "HSE06-D3(BJ)": 1.04, "rev-vdW-DF2": 0.93, "RPBE": 1.32, "ωB97M-V": 1.25}, "agreement": "The slab's 4 methods with dispersion span 0.32 eV, or 32% of r²SCAN+rVV10's value.", "zero_point_term_to_add_eV": {"r²SCAN+rVV10": 0.02}}, {"quantity": "adsorption energy", "definition": "The energy of the adsorbed complex less that of the reactants apart. It's negative where the gas binds, before it reacts. Only places near the reacting sites were searched.", "eV": {"r²SCAN+rVV10": -0.58, "HSE06-D3(BJ)": -0.71, "rev-vdW-DF2": -0.52, "RPBE": 0.29, "ωB97M-V": -0.63}, "agreement": "The slab's 4 methods with dispersion agree on the sign, and span 0.19 eV, or 33% of r²SCAN+rVV10's value. RPBE, without dispersion, has the opposite sign to r²SCAN+rVV10.", "zero_point_term_to_add_eV": {"r²SCAN+rVV10": 0.05}}, {"quantity": "reaction energy", "definition": "The energy of the products apart less that of the reactants apart. It's negative where the step releases energy. The surface after was relaxed from this path's end, and may not be in its lowest form.", "eV": {"r²SCAN+rVV10": 0.17, "HSE06-D3(BJ)": 0.13, "rev-vdW-DF2": 0.12, "RPBE": 0.23, "ωB97M-V": 0.15}, "agreement": "The slab's 4 methods with dispersion agree on the sign, and span 0.05 eV, or 29% of r²SCAN+rVV10's value. RPBE, without dispersion, has the same sign as r²SCAN+rVV10.", "zero_point_term_to_add_eV": {"r²SCAN+rVV10": 0.01}}, {"quantity": "reaction energy before anything leaves", "definition": "The energy of the path's end less that of the reactants apart.", "eV": {"r²SCAN+rVV10": -0.44, "HSE06-D3(BJ)": -0.63, "rev-vdW-DF2": -0.39, "RPBE": 0.54, "ωB97M-V": -0.51}, "agreement": "The slab's 4 methods with dispersion agree on the sign, and span 0.24 eV, or 55% of r²SCAN+rVV10's value. RPBE, without dispersion, has the opposite sign to r²SCAN+rVV10.", "zero_point_term_to_add_eV": {"r²SCAN+rVV10": 0.08}}, {"quantity": "desorption energy of what leaves", "definition": "The energy of the products apart less that of the path's end. It includes the surface's relaxation afterwards, and no barrier to it was searched for.", "eV": {"r²SCAN+rVV10": 0.61, "HSE06-D3(BJ)": 0.76, "rev-vdW-DF2": 0.51, "RPBE": -0.31, "ωB97M-V": 0.67}, "agreement": "The slab's 4 methods with dispersion agree on the sign, and span 0.25 eV, or 41% of r²SCAN+rVV10's value. RPBE, without dispersion, has the opposite sign to r²SCAN+rVV10.", "zero_point_term_to_add_eV": {"r²SCAN+rVV10": -0.08}}], "rate_constants": {"about": "log₁₀ of rates in s⁻¹ over one saddle at one site, by harmonic transition-state theory. Each takes its method's energies, and r²SCAN+rVV10's quantum vibrations of the atoms that the zero-point terms cover, with those under 50 cm⁻¹ raised to that. The spread is that of the methods with dispersion. It isn't the whole error, since tunnelling, other paths, anharmonic motion and the other atoms' entropy are left out. None is given where a barrier is too low for the theory, or from a molecule that the method binds by under 3kT. They haven't been checked against measurements, and aren't rates of growth or etching.", "tables": [{"of": "From the gas over the saddle. It's for a free site and an ideal gas at 1 Torr, and holds while adsorbed molecules mostly desorb again. None is given where they would mostly fill the site.", "rates": [{"celsius": 100, "log10_per_second": {"r²SCAN+rVV10": -7.6, "HSE06-D3(BJ)": -6.2, "rev-vdW-DF2": -7.3, "RPBE": -19.6, "ωB97M-V": -10.2}, "spread_in_decades": 4.0}, {"celsius": 200, "log10_per_second": {"r²SCAN+rVV10": -6.2, "HSE06-D3(BJ)": -5.1, "rev-vdW-DF2": -6.0, "RPBE": -15.6, "ωB97M-V": -8.2}, "spread_in_decades": 3.1}, {"celsius": 300, "log10_per_second": {"r²SCAN+rVV10": -5.2, "HSE06-D3(BJ)": -4.3, "rev-vdW-DF2": -5.0, "RPBE": -13.0, "ωB97M-V": -6.9}, "spread_in_decades": 2.6}, {"celsius": 400, "log10_per_second": {"r²SCAN+rVV10": -4.5, "HSE06-D3(BJ)": -3.8, "rev-vdW-DF2": -4.4, "RPBE": -11.2, "ωB97M-V": -6.0}, "spread_in_decades": 2.2}]}, {"of": "From the adsorbed complex over the saddle. The molecule can desorb instead, so this doesn't rank gases by how readily they react.", "rates": [{"celsius": 100, "log10_per_second": {"r²SCAN+rVV10": -1.8, "HSE06-D3(BJ)": -2.2, "rev-vdW-DF2": -0.7, "RPBE": null, "ωB97M-V": -5.1}, "spread_in_decades": 4.4}, {"celsius": 200, "log10_per_second": {"r²SCAN+rVV10": 1.1, "HSE06-D3(BJ)": 0.8, "rev-vdW-DF2": 1.9, "RPBE": null, "ωB97M-V": -1.5}, "spread_in_decades": 3.4}, {"celsius": 300, "log10_per_second": {"r²SCAN+rVV10": 3.0, "HSE06-D3(BJ)": 2.7, "rev-vdW-DF2": 3.7, "RPBE": null, "ωB97M-V": 0.8}, "spread_in_decades": 2.9}, {"celsius": 400, "log10_per_second": {"r²SCAN+rVV10": 4.3, "HSE06-D3(BJ)": 4.1, "rev-vdW-DF2": 4.9, "RPBE": null, "ωB97M-V": 2.5}, "spread_in_decades": 2.4}]}, {"of": "Backwards from the path's end over the saddle. The molecule can desorb instead, so this doesn't rank gases by how readily they react.", "rates": [{"celsius": 100, "log10_per_second": {"r²SCAN+rVV10": 0.7, "HSE06-D3(BJ)": -0.5, "rev-vdW-DF2": 1.6, "RPBE": null, "ωB97M-V": -2.9}, "spread_in_decades": 4.5}, {"celsius": 200, "log10_per_second": {"r²SCAN+rVV10": 3.1, "HSE06-D3(BJ)": 2.2, "rev-vdW-DF2": 3.9, "RPBE": null, "ωB97M-V": 0.3}, "spread_in_decades": 3.6}, {"celsius": 300, "log10_per_second": {"r²SCAN+rVV10": 4.7, "HSE06-D3(BJ)": 3.9, "rev-vdW-DF2": 5.3, "RPBE": null, "ωB97M-V": 2.4}, "spread_in_decades": 2.9}, {"celsius": 400, "log10_per_second": {"r²SCAN+rVV10": 5.8, "HSE06-D3(BJ)": 5.2, "rev-vdW-DF2": 6.4, "RPBE": null, "ωB97M-V": 3.8}, "spread_in_decades": 2.6}]}]}, "notes": ["A separate search over sites and conformers found no product of this equation alone that lies more than 0.05 eV below this path's."], "states": {"about": "All of these are r²SCAN+rVV10's, unless a key names another method. An atom's number is its place in the cell, and a bonded neighbour is any atom within about 1.3 times the sum of the covalent radii, which at a saddle can be a mere contact. Energies count from the surface before the step, with any arriving gas far away. An imaginary wavenumber is from DFT's curvature along a direction that the optimiser's model gave, so its size is a lower limit. Stiff vibrations are the harmonic ones above 1300 cm⁻¹, of the atoms around the reacting bonds alone. Bader's charges are left out where their basins were doubtful, and on a slab with covalent bonds between like atoms, where their signs can mislead. Löwdin's are on another scale, and are too positive by the electrons that their orbitals miss, as their mean shows. A slab's gap and edges are those of the whole thin slab at its k-points, surface states and underside included, so they aren't the material's own. Those points omit Γ, so they can overstate even the slab's gap, and serve only to compare states. Where a molecule has no bound empty level, its LUMO is a state of its box. The dipole is the whole cell's, and is positive where its positive end is on top.", "in_order": [{"state": "the surface before the step", "is": "a minimum", "lengths_Å": {"Ge50–H74": 1.54}, "stiff_vibrations_per_cm": [2048, 2056], "bonded_neighbours_Å": {"Ge50": "H74 1.54, Ge42 2.45, Ge47 2.45, Ge53 2.50", "H74": "Ge50 1.54"}, "loewdin_charges_e": {"Ge50": 0.1, "H74": -0.02, "mean of all atoms": 0.03}, "gap_eV": {"r²SCAN+rVV10": 1.39, "HSE06-D3(BJ)": 1.79}, "band_edges_from_the_vacuum_eV": {"r²SCAN+rVV10": {"highest_filled": -4.93, "lowest_empty": -3.54}, "HSE06-D3(BJ)": {"highest_filled": -5.11, "lowest_empty": -3.32}}, "dipole_e_Å": -0.01}, {"state": "the arriving gas", "is": "a molecule of AlC₃H₉", "lengths_Å": {"Al81–C86": 1.95}, "bonded_neighbours_Å": {"Al81": "C82 1.95, C86 1.95, C90 1.95", "C86": "H87 1.09, H88 1.09, H89 1.10, Al81 1.95"}, "loewdin_charges_e": {"Al81": 1.21, "C86": -0.89, "mean of all atoms": 0.03}, "homo_lumo_gap_eV": {"r²SCAN+rVV10": 5.74, "HSE06-D3(BJ)": 6.39}}, {"state": "the adsorbed complex", "is": "a minimum off the path, the lowest that was found with the gas whole, which may lie at another site", "energy_eV": -0.58, "lengths_Å": {"Al81–C86": 1.96, "Al81–H74": 1.98, "Al81–Ge50": 3.39}, "bonded_neighbours_Å": {"Ge50": "H74 1.57, Ge47 2.45, Ge42 2.45, Ge53 2.49", "H74": "Ge50 1.57, Al81 1.98", "Al81": "C86 1.96, C90 1.97, C82 1.97, H74 1.98", "C86": "H87 1.09, H89 1.09, H88 1.10, Al81 1.96"}, "loewdin_charges_e": {"Ge50": 0.16, "H74": -0.08, "Al81": 1.07, "C86": -0.87, "mean of all atoms": 0.03}, "gap_eV": {"r²SCAN+rVV10": 1.39, "HSE06-D3(BJ)": 1.79}, "dipole_e_Å": -0.19}, {"state": "the path's start", "is": "a minimum", "energy_eV": -0.53, "lengths_Å": {"Ge50–C86": 3.86, "Al81–H74": 1.99, "Ge50–H74": 1.57, "Al81–C86": 1.97}}, {"state": "the saddle", "is": "a saddle", "energy_eV": 0.43, "lengths_Å": {"Ge50–C86": 2.48, "Al81–H74": 1.69, "Ge50–H74": 1.81, "Al81–C86": 2.09}, "angles_deg": {"H74–Ge50–C86": 83, "Al81–C86–Ge50": 74, "Ge50–H74–Al81": 104, "C86–Al81–H74": 99}, "imaginary_wavenumber_per_cm": 174, "bonded_neighbours_Å": {"Ge50": "H74 1.81, Ge47 2.45, Ge42 2.47, Ge53 2.65, C86 2.48, Al81 2.75", "H74": "Al81 1.69, Ge50 1.81", "Al81": "H74 1.69, C82 1.96, C90 1.96, C86 2.09, Ge50 2.75", "C86": "H88 1.09, H87 1.09, H89 1.11, Al81 2.09, Ge50 2.48"}, "loewdin_charges_e": {"Ge50": 0.3, "H74": -0.15, "Al81": 0.98, "C86": -0.77, "mean of all atoms": 0.03}, "gap_eV": {"r²SCAN+rVV10": 1.35, "HSE06-D3(BJ)": 1.75}, "dipole_e_Å": 0.03}, {"state": "the path's end", "is": "a minimum", "energy_eV": -0.44, "lengths_Å": {"Ge50–C86": 1.97, "Al81–H74": 1.61, "Ge50–H74": 2.86, "Al81–C86": 3.04}, "bonded_neighbours_Å": {"Ge50": "C86 1.97, Ge42 2.46, Ge47 2.46, Ge53 2.49", "H74": "Al81 1.61", "Al81": "H74 1.61, H75 1.92, C90 1.96, C82 1.97, Ge51 3.04", "C86": "H88 1.09, H87 1.09, H89 1.09, Ge50 1.97"}, "loewdin_charges_e": {"Ge50": 0.3, "H74": -0.25, "Al81": 0.87, "C86": -0.67, "mean of all atoms": 0.03}, "gap_eV": {"r²SCAN+rVV10": 1.39, "HSE06-D3(BJ)": 1.79}, "dipole_e_Å": -0.01, "other_bonds_since_the_reactants": "Ge51–Al81 and H75–Al81 formed"}, {"state": "the surface after the step", "is": "a minimum", "lengths_Å": {"Ge50–C86": 1.97}, "stiff_vibrations_per_cm": [1450, 1453, 2034, 3041, 3132, 3135], "bonded_neighbours_Å": {"Ge50": "C86 1.97, Ge42 2.45, Ge47 2.45, Ge53 2.50", "C86": "H88 1.09, H89 1.09, H87 1.09, Ge50 1.97"}, "loewdin_charges_e": {"Ge50": 0.29, "C86": -0.68, "mean of all atoms": 0.03}, "gap_eV": {"r²SCAN+rVV10": 1.39, "HSE06-D3(BJ)": 1.78}, "band_edges_from_the_vacuum_eV": {"r²SCAN+rVV10": {"highest_filled": -4.78, "lowest_empty": -3.39}, "HSE06-D3(BJ)": {"highest_filled": -4.96, "lowest_empty": -3.18}}, "dipole_e_Å": 0.1}, {"state": "the leaving gas", "is": "a molecule of AlC₂H₇", "lengths_Å": {"Al81–H74": 1.59}, "bonded_neighbours_Å": {"H74": "Al81 1.59", "Al81": "H74 1.59, C90 1.95, C82 1.95"}, "loewdin_charges_e": {"H74": -0.22, "Al81": 1.06, "mean of all atoms": 0.03}, "homo_lumo_gap_eV": {"r²SCAN+rVV10": 5.52, "HSE06-D3(BJ)": 6.16}}]}, "structures": {"about": "Positions in Å of the reacting groups and the atoms that hold them, with the vacuum along +z. The slab is periodic in its plane, so two bonded atoms may be printed a cell apart. The minima and saddles are r²SCAN+rVV10's.", "the path's start": "Ge42 7.13 6.98 13.97; Ge47 10.00 9.84 14.01; Ge50 9.02 7.93 15.19; Ge51 5.12 11.84 15.27; Ge53 10.79 6.17 15.26; H74 8.53 8.25 16.64; H75 5.47 11.45 16.71; Al81 8.86 9.38 18.24; C82 7.32 8.48 19.06; H83 6.40 8.64 18.50; H84 7.14 8.88 20.07; H85 7.47 7.40 19.17; C86 10.68 8.72 18.59; H87 11.34 8.80 17.72; H88 10.68 7.67 18.90; H89 11.16 9.29 19.39; C90 8.60 11.21 17.54; H91 7.66 11.64 17.89; H92 9.40 11.89 17.85; H93 8.57 11.24 16.44", "the saddle": "Ge42 7.13 6.96 13.97; Ge47 10.01 9.85 13.98; Ge50 8.90 8.09 15.28; Ge51 5.12 11.84 15.26; Ge53 10.75 6.21 15.29; H74 7.58 9.24 15.75; H75 5.47 11.46 16.71; Al81 7.82 9.46 17.41; C82 6.28 8.67 18.32; H83 5.36 9.23 18.13; H84 6.43 8.65 19.40; H85 6.09 7.64 18.00; C86 9.43 8.15 17.69; H87 10.46 8.38 17.43; H88 9.29 7.08 17.79; H89 9.30 8.56 18.72; C90 8.48 11.29 17.65; H91 7.67 11.98 17.90; H92 9.22 11.35 18.46; H93 8.97 11.68 16.76", "the path's end": "Ge42 7.18 7.00 14.04; Ge47 9.97 9.79 14.04; Ge50 9.06 7.90 15.33; Ge51 5.07 11.90 15.16; Ge53 10.83 6.15 15.21; H74 7.08 9.92 15.69; H75 5.35 11.63 16.69; Al81 6.66 10.32 17.20; C82 5.41 9.12 18.13; H83 4.50 9.64 18.45; H84 5.86 8.70 19.03; H85 5.09 8.28 17.50; C86 8.80 8.17 17.27; H87 9.07 9.18 17.55; H88 9.45 7.48 17.81; H89 7.77 7.95 17.55; C90 7.84 11.55 18.17; H91 7.32 12.47 18.47; H92 8.20 11.09 19.09; H93 8.71 11.85 17.58"}, "run_times": ["search for the step's paths with the learned potential PET-MAD and D3(BJ) (93 atoms): 7,223 s on 16 vCPUs (AMD EPYC).", "first guesses at the step's saddles with the learned potential PET-MAD and D3(BJ) (93 atoms): 287 s on 16 vCPUs (AMD EPYC).", "searches for saddles and their ends with a learned potential, and not DFT, 3 runs (93 atoms): 13 to 84 s each on one shared H100.", "turning groups about their bonds, with no energies: 3 s on 4 vCPUs (Intel Xeon).", "relaxations with a learned potential, and not DFT, 2 runs (83 to 93 atoms): 9 to 12 s each on one shared H100.", "checks of the proposed structures with the learned potential PET-MAD and D3(BJ), 2 runs (93 atoms): 27 to 98 s each on 8 vCPUs (AMD EPYC, Intel Xeon).", "r²SCAN+rVV10 relaxation in our DFT code, with the learned potential PET-MAD choosing the steps, 9 runs (80 to 93 atoms): 43 to 171 s each on 16 vCPUs (AMD EPYC, Intel Xeon).", "r²SCAN+rVV10 single point in our DFT code, with a search for lower electronic states, 12 runs (80 to 93 atoms): 103 to 448 s each on 16 vCPUs (AMD EPYC, Intel Xeon, Intel Xeon 6975P-C).", "r²SCAN+rVV10 relaxation of a molecule in our DFT code, with the learned potential PET-MAD choosing the steps, 2 runs (10 to 13 atoms): 15 to 20 s each on 8 vCPUs (AMD EPYC).", "r²SCAN+rVV10 single point of a molecule in our DFT code, with a search for lower electronic states, 2 runs (10 to 13 atoms): 24 to 33 s each on 8 vCPUs (AMD EPYC).", "r²SCAN+rVV10 search for saddles and their ends in our DFT code, with the learned potential PET-MAD choosing the steps (93 atoms): 1,705 s on 16 vCPUs (AMD EPYC).", "search for the lowest product with the learned potential PET-MAD and D3(BJ) (93 atoms): 196 s on 16 vCPUs (AMD EPYC).", "rev-vdW-DF2 single point of a molecule in our DFT code, with a search for lower electronic states, 2 runs (10 to 13 atoms): 16 to 31 s each on 8 vCPUs (AMD EPYC, Intel Xeon).", "RPBE single point of a molecule in our DFT code, with a search for lower electronic states, 2 runs (10 to 13 atoms): 9 to 16 s each on 8 vCPUs (AMD EPYC, Intel Xeon).", "HSE06-D3(BJ) single point of a molecule in our DFT code, with a search for lower electronic states, 2 runs (10 to 13 atoms): 20 to 33 s each on 8 vCPUs (AMD EPYC, Intel Xeon).", "ωB97M-V single point of a molecule in our DFT code, with a search for lower electronic states, 2 runs (10 to 13 atoms): 58 to 70 s each on 8 vCPUs (AMD EPYC).", "rev-vdW-DF2 single point in our DFT code, with a search for lower electronic states (80 atoms): 61 s on 16 vCPUs (AMD EPYC).", "RPBE single point in our DFT code, with a search for lower electronic states (80 atoms): 61 s on 16 vCPUs (AMD EPYC).", "HSE06-D3(BJ) single point in our DFT code, with a search for lower electronic states (80 atoms): 19 s on one H200.", "ωB97M-V single point in our DFT code, with a search for lower electronic states (80 atoms): 48 s on one H200.", "rev-vdW-DF2 single points on 4 structures in our DFT code, with a search for lower electronic states (93 atoms): 432 s on 16 vCPUs (AMD EPYC).", "RPBE single points on 4 structures in our DFT code, with a search for lower electronic states (93 atoms): 307 s on 16 vCPUs (AMD EPYC).", "HSE06-D3(BJ) single points on 4 structures in our DFT code, with a search for lower electronic states (93 atoms): 88 s on one H100.", "ωB97M-V single points on 4 structures in our DFT code, with a search for lower electronic states (93 atoms): 263 s on one H100.", "r²SCAN+rVV10 force constants by finite differences in our DFT code, 5 runs (80 to 93 atoms): 410 to 5,664 s each on 16 vCPUs (AMD EPYC, Intel Xeon).", "r²SCAN+rVV10 force constants by finite differences in our DFT code, 2 runs (10 to 13 atoms): 211 to 259 s each on 8 vCPUs (AMD EPYC)."]}